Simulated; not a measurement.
{"formula": "AgTaF6", "space_group": "P-31c", "property": "Seebeck coefficient against doping and temperature", "of": {"carriers": "holes"}, "method": {"name": "Boltzmann equation at a constant relaxation time, on r²SCAN's bands with spin–orbit coupling", "program": "The DFT code and BoltzTraP2 26.3.1", "known_error": "In our only tests with gaps over 1 eV in r²SCAN, on three oxides and TiCoSb, whose gaps reach 2.2 eV, it fell short of all 14 measured coefficients, typically by a third. Our checks add no k-points between the lines that a note describes, so a value can occasionally be off by several times what they show, above all where many bands cross near an edge, as in a supercell."}, "notes": ["Each mass is that of one parabolic band with as many holes and the same conductivity or Seebeck coefficient.", "The values without an axis are for grains of all orientations side by side.", "While one sign of carrier conducts, the coefficient depends on how the relaxation time changes with energy, and not on its length. The second set of values has scattering in proportion to the density of states, which in doped crystals missed measurements by more, nearly always falling short, and sometimes had the wrong sign.", "The highest power factor is sought among the dopings of 10¹⁷ to 10²¹ per cm³ that give the coefficient the carriers' own sign, and leave the Fermi level within 0.5 eV of the gap.", "Doping only moves the Fermi level in the static crystal's bands, which is crude at 10²¹ per cm³. Phonon drag and polarons are left out, and whether the crystal can be so doped or so heated isn't calculated.", "The remaining notes are on the crystal's structure and ground state.", "r²SCAN puts Cu's and Ag's filled d levels too high, so such a compound's gap is typically 1 to 2 eV too narrow, and can close.", "With spin–orbit coupling a gap in r²SCAN is usually too narrow, so it needn't be nearer the real one than the gap without."], "caution": "Some of these results are doubtful; see the notes after them.", "values": {"net_doping_per_cm3": [1e+18, 1e+19, 1e+20, 1e+21], "seebeck_coefficient_microvolt_per_K": {"300 K": [810, 612, 413, 216], "600 K": [858, 659, 461, 261], "900 K": [874, 676, 477, 277]}, "seebeck_coefficient_with_scattering_by_density_of_states_microvolt_per_K": {"300 K": [776, 578, 380, 186], "600 K": [845, 647, 448, 250], "900 K": [869, 671, 472, 273]}, "seebeck_coefficient_by_axis_microvolt_per_K": {"a": {"300 K": [798, 600, 402, 204], "600 K": [853, 655, 456, 258], "900 K": [873, 675, 476, 276]}, "c": {"300 K": [null, null, null, null], "600 K": [null, null, null, null], "900 K": [null, null, null, null]}}, "conductivity_over_relaxation_time_1e18_per_ohm_m_s": {"300 K": [0.0018, 0.018, 0.18, null], "600 K": [null, null, null, null], "900 K": [null, null, null, null]}, "conductivity_over_relaxation_time_by_axis_1e18_per_ohm_m_s": {"a": {"300 K": [0.0013, 0.013, 0.12, 1.1], "600 K": [0.00062, 0.0062, 0.062, 0.58], "900 K": [0.00042, 0.0042, 0.042, 0.4]}, "c": {"300 K": [null, null, null, null], "600 K": [null, null, null, null], "900 K": [null, null, null, null]}}, "fermi_level_below_the_valence_band_top_eV": {"300 K": [-0.2, -0.14, -0.08, -0.02], "600 K": [-0.45, -0.33, -0.21, -0.09], "900 K": [-0.71, -0.53, -0.35, -0.17]}, "conductivity_mass_in_electron_masses": {"300 K": [16, 16, 16, null], "600 K": [null, null, null, null], "900 K": [null, null, null, null]}, "seebeck_mass_in_electron_masses": {"300 K": [12, 12, 12, 11], "600 K": [8.4, 8.4, 8.3, 8.0], "900 K": [6.4, 6.4, 6.3, 6.1]}, "highest_power_factor_over_relaxation_time_1e10_W_per_m_K2_s": {"300 K": null, "600 K": null, "900 K": null}, "doping_at_that_power_factor_per_cm3": {"300 K": null, "600 K": null, "900 K": null}, "seebeck_coefficient_at_that_power_factor_microvolt_per_K": {"300 K": null, "600 K": null, "900 K": null}, "gap_of_these_bands_eV": 3.69}, "structure": {"cell": {"a": 5.284, "c": 10.812}, "sites": [["Ag", "2c", "1/3", "2/3", 0.25], ["Ta", "2b", 0, 0, 0], ["F", "12i", 0.0047, 0.2957, 0.103]], "relaxed_in": "r²SCAN", "starting_structure": "a calculated one from the Alexandria database"}, "ground_state": {"method": "r²SCAN", "program": "dft", "energy_above_hull_meV_per_atom": 6, "magnetic_order": "none"}, "notes_on_the_results": {"notes": ["The holes are so heavy that they may hop rather than move in bands, which the calculation assumes.", "The bands have a gap of 3.69 eV, against a gap of 3.87 eV without spin–orbit coupling.", "Within 0.3 eV of their top, the valence bands have maxima at Γ (one valley), at M (one valley), at M (3 valleys, 0.04 eV lower), at a point near k = (0.32, 0, 0.5) (one valley, 0.06 eV lower) and further off at other points. Here k is in the reciprocal axes of the conventional cell. Valleys with a barrier of under 15 meV between them count as one. Where two bands cross, the interpolation can make the crossing look like a valley.", "The sums count the calculated bands' states within 1.2 eV of the band edges, with BoltzTraP2's limit on the Fermi function's argument (fd._FD_XMAX) set to 60. For the second set, our script finds the mean squared velocity at each energy in bins of 0.005 meV, on up to eight randomly shifted k-meshes.", "BoltzTraP2 interpolated the bands from 109 k-points that symmetry leaves distinct, and misses further points near the edges by about 1 meV. The crystal's lattice planes lie up to 10.8 Å apart, so each k-point near a band edge was put on a line of 16 across the zone, at right angles to those planes. As a check, the sums were repeated with lines of half as many, and with a Fourier series that is smoother from one line to the next, each time with other random shifts. That changes the given tables of Seebeck coefficients and conductivities by 5% or less, with a coefficient's size taken as at least 86 μV/K and at most 500. Any that it changes by over 5%, or doesn't give, is null, as is an axis's coefficient wherever its conductivity is. So is any mass or power factor that rests on one, or itself changes by over 10%, or whose best doping isn't settled.", "The remaining notes are on the crystal's structure and ground state.", "The crystal lies 6 meV per atom above another structure of this formula, a measured one (COD 1509333) in space group P4_2/mcm."]}, "run_times": {"this_property": ["r²SCAN+SOC single point with band energies, 2 runs (16 atoms, 48 k-points): 10 s (bands at 28 k-points) and 12 s (bands at 31 k-points) on 16 vCPUs (AMD EPYC).", "r²SCAN+SOC single point with band energies (16 atoms, 48 k-points, bands at 84 k-points): 3.2 min on 4 vCPUs (Intel Xeon).", "BoltzTraP2, band interpolation and Boltzmann transport, 3 runs (16 atoms, 18 bands): from 11 s (57 irreducible k-points) to 18 s (109 irreducible k-points) on 4 vCPUs (AMD EPYC), summing to 46 s.", "BoltzTraP2, band interpolation and search for valleys (16 atoms, 18 bands, 31 irreducible k-points): 2 s on 4 vCPUs (Intel Xeon).", "Together these used 22 vCPU-minutes."]}}